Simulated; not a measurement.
{"formula": "CsMo3Te3", "space_group": "P6_3/m", "property": "plasma frequency and Fermi velocity", "method": {"name": "r²SCAN+rVV10", "program": "The DFT code and BoltzTraP2 26.3.1", "known_error": "In our tests on 28 metals, its plasma frequencies missed the measured ones by 13% in the median and were mostly too high, most of all in the magnets Fe and FeSn, at 1.7 and 2.6 times the measured."}, "caution": "Some of these results are doubtful; see the notes after them.", "structure": {"cell": {"a": 10.143, "c": 4.589}, "sites": [["Cs", "2c", "1/3", "2/3", 0.25], ["Mo", "6h", 0.0226, 0.1603, 0.25], ["Te", "6h", 0.3428, 0.2941, 0.25]], "relaxed_in": "r²SCAN+rVV10", "starting_structure": "a calculated one from the Open Quantum Materials Database"}, "values": {"plasma_frequency_eV": null, "rms_fermi_velocity_1e5_m_per_s": null, "resistivity_times_mean_free_path_1e-16_ohm_m2": null}, "ground_state": {"method": "r²SCAN+rVV10", "program": "dft", "energy_above_hull_meV_per_atom": 0, "magnetic_order": "none"}, "notes_on_the_results": {"notes": ["The sums over the Fermi surface are at 300 K, without spin–orbit coupling. The plasma frequency is Drude's, unscreened. All electrons are taken to have one mean free path λ, which isn't calculated. Correlations that make electrons heavier are left out. The figures below failed a check, so they are only a guide, and aren't given as values.", "The plasma frequency is 0.18 eV in the ab plane and 2.13 along c, with a root mean square of 1.24. The root-mean-square velocity is 3.89 × 10⁵ m/s. On their own k-mesh, these sums have 0.11 states per eV and atom at the Fermi level.", "The resistivity times λ is 1500 × 10⁻¹⁶ Ω m² in the ab plane and 63.4 along c, with a harmonic mean of 175. A product of over 999 isn't given as a value, since it is only rough, and the k-mesh's noise can make it far too low.", "These figures aren't settled: between the two densest k-meshes that were used, the lowest, the middle and the highest plasma frequency differ by 0.00, 0.00 and 0.28 eV, and their root mean square by 13%.", "A plasma frequency under 0.2 eV may be mostly the k-mesh's noise.", "These figures fail our check of the slopes at some points, where the interpolated ones are about 21% too shallow.", "The remaining notes are on the crystal's structure and ground state.", "The ground state's bands, in r²SCAN+rVV10, touch or overlap only slightly, and that functional can close a real gap."]}, "run_times": {"this_property": ["r²SCAN+rVV10 single point with band energies, 22 runs (14 atoms, 63 k-points): from 8 s (bands at 30 k-points) to 2.3 min (bands at 1,173 k-points) on 16 vCPUs (AMD EPYC), summing to 25 min.", "BoltzTraP2, band interpolation and Boltzmann transport, 5 runs (14 atoms, 3 bands): from 2 s (30 irreducible k-points) to 8 s (1,176 irreducible k-points) on 4 vCPUs (AMD EPYC), summing to 17 s.", "BoltzTraP2, band interpolation and Boltzmann transport, 2 runs (14 atoms, 3 bands): 40 s (3,306 irreducible k-points) and 12 min (9,389 irreducible k-points) on 32 vCPUs (AMD EPYC).", "Together these used 13 vCPU-hours."]}}